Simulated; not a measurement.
{"formula": "La3AuAl3Ge2", "space_group": "P-62m", "property": "Mössbauer parameters", "of": {"nucleus": "197Au"}, "method": {"name": "r²SCAN", "program": "dft", "known_error": "Those of linear gold(I) were 11 to 38% too small, and those of square-planar gold(III) up to 1.9 mm/s off, most of all where the measured one is near zero."}, "notes": ["Spin–orbit coupling is left out, which can move the gradients at and beside Au. In our tests it moved some heavy elements' by next to nothing, and Bi's in Bi₂Se₃ by over half.", "The line was fitted to shifts from −1.47 to +2.45 mm/s, so one outside that range may be further off."], "structure": {"cell": {"a": 7.389, "c": 4.429}, "sites": [["La", "3f", 0.4146, 0, 0], ["Au", "1a", 0, 0, 0], ["Al", "3g", 0.7762, 0, 0.5], ["Ge", "2d", "1/3", "2/3", 0.5]], "relaxed_in": "r²SCAN", "starting_structure": "a calculated one from the Alexandria database"}, "values": {"sites": {"Au": {"isomer_shift_mm_per_s": null, "quadrupole_splitting_mm_per_s": -0.53, "Vzz_1e21_V_per_m2": -4.99, "asymmetry": 0, "Vzz_axis": "along c"}}}, "ground_state": {"method": "r²SCAN", "program": "dft", "energy_above_hull_meV_per_atom": 83, "magnetic_order": "none"}, "notes_on_the_results": {"notes": ["The parameters are for atoms at rest. Velocities are for the γ ray of 77.3 keV. The splitting has the sign of eQVzz, for the ground level's tabulated quadrupole moment Q of +547 mb (Stone, IAEA, INDC(NDS)-0833, 2021).", "At Au the isomer shift comes out as +4.21 mm/s.", "By Löwdin's projections in the DFT code, Au's d orbitals hold 9.50 electrons, and dxy + dx²−y² − (dxz + dyz)/2 − dz² is +0.04, with z along the axis of Vzz. These counts move charge from anions to cations, so they compare only between sites with like neighbours, and to about 0.03 electron. A positive imbalance makes Vzz more positive, but uneven p orbitals, which aren't counted, often outweigh it.", "The isomer shift is against a source in Pt, from the density at the nucleus by a straight line that is fitted to the measured shifts of 12 sites. It misses those by nearly a fifth of their range, so the shift isn't given as a value."]}, "run_times": {"this_property": ["r²SCAN single point with electric field gradients (9 atoms, 2,299 k-points): 1.8 min on 4 vCPUs (Intel Xeon).", "r²SCAN single point with electric field gradients on a coarser k-mesh as a check (9 atoms, 1,134 k-points): 49 s on 4 vCPUs (Intel Xeon).", "r²SCAN single point (9 atoms, 539 k-points): 29 s on 4 vCPUs (AMD EPYC).", "Together these used 12 vCPU-minutes."]}}